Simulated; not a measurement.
{"formula": "Y3Co2", "space_group": "Cmmm", "property": "plasma frequency and Fermi velocity", "method": {"name": "r²SCAN", "program": "The DFT code and BoltzTraP2 26.3.1", "known_error": "In our tests on 28 metals, its plasma frequencies missed the measured ones by 13% in the median and were mostly too high, most of all in the magnets Fe and FeSn, at 1.7 and 2.6 times the measured."}, "notes": ["BoltzTraP2 interpolated the bands from 7560 irreducible k-points. The sums over the Fermi surface are at 300 K, without spin–orbit coupling. The plasma frequency is Drude's, unscreened. All electrons are taken to have one mean free path λ, which isn't calculated. Correlations that make electrons heavier are left out.", "These are the figures of the magnetic order that is given, and can change much with that order.", "The remaining notes are on the crystal's structure and ground state.", "r²SCAN puts the magnetic metals Cr, Fe and Co too low in energy beside many of their compounds, so one that has been made can seem unstable, most of all where that element is among its competing phases.", "r²SCAN can give a metal moments that are too large, or that the real one lacks, and can choose the wrong order."], "values": {"plasma_frequency_eV": 1.67, "rms_fermi_velocity_1e5_m_per_s": 2.39, "resistivity_times_mean_free_path_1e-16_ohm_m2": 46.7, "lowest_plasma_frequency_eV": 1.45, "highest_plasma_frequency_eV": 1.95, "resistivity_times_mean_free_path_along_best_axis_1e-16_ohm_m2": 37.7, "resistivity_times_mean_free_path_along_worst_axis_1e-16_ohm_m2": 55.4}, "structure": {"cell": {"a": 3.888, "b": 14.644, "c": 4.122}, "sites": [["Y", "2a", 0, 0, 0], ["Y", "4j", 0, 0.3516, 0.5], ["Co", "4i", 0, 0.2117, 0]], "relaxed_in": "r²SCAN", "starting_structure": "a calculated one from the Alexandria database"}, "ground_state": {"method": "r²SCAN", "program": "dft", "energy_above_hull_meV_per_atom": 42, "magnetic_order": "antiferromagnetic"}, "notes_on_the_results": {"notes": ["The plasma frequency is 1.95 eV along a, 1.57 along b and 1.45 along c, with a root mean square of 1.67. On their own k-mesh, these sums have 0.44 states per eV and atom at the Fermi level.", "The resistivity times λ is 37.7 × 10⁻¹⁶ Ω m² along a, 50.7 along b and 55.4 along c, with a harmonic mean of 46.7."]}, "run_times": {"this_property": ["r²SCAN single point with band energies, 27 runs (10 atoms, 400 k-points, spin-polarised): from 15 s (bands at 81 k-points) to 85 s (bands at 555 k-points) on 16 vCPUs, summing to 22 min.", "BoltzTraP2, band interpolation and Boltzmann transport, 5 runs (10 atoms, 14 bands): from 5 s (81 irreducible k-points) to 44 s (2,772 irreducible k-points) on 4 vCPUs (Intel Xeon), summing to 68 s.", "BoltzTraP2, band interpolation and Boltzmann transport (10 atoms, 14 bands, 7,560 irreducible k-points): 3.8 min on 32 vCPUs (AMD EPYC).", "Together these used 7.9 vCPU-hours."]}}